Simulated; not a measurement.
{"formula": "Fe2SnI8", "space_group": "C2/m", "property": "orbital make-up of the electronic states", "method": {"name": "r²SCAN+U+rVV10 (U = 2.5 eV on Fe), with Löwdin's projections of the states", "program": "our DFT code", "known_error": "In our tests on eleven compounds of Cr to Ni, VASP's U, which acts on other orbitals than our DFT code's, gave the d states 1 to 9 points more of the valence edge, in one made the lowest empty state another band's, and moved the d states' centre up by up to 0.4 eV and the anion's p down by up to 0.6 in the five where those were compared, while another choice of orbitals often changes a share by 10 to 60% of itself."}, "notes": ["Our DFT code projects the states on free atoms' orbitals, made orthogonal by Löwdin's method, and our own script averages over energy, so counts and shares are approximate.", "A shell's centre is the mean energy of the middle 80% of its filled states, over all its element's atoms, and its marks are the means around their 10% and 90% points. Its count includes its share of the bonds, so a formally empty shell has one too.", "Energies are from the valence-band top, and states are counted down to −12 eV, or −17 for Sn 5s, Sn 5p and I 5p. A shell may have gaps between its marks, so its centre is a mean and needn't be a level. Weight in a distant band can pull a mark far out, and the centre too.", "The U lowers the filled states of the shell that it acts on and raises the empty ones, so these figures depend on its size.", "The shares of the highest filled and the lowest empty state are means over any states that are degenerate with them. Those within 0.3 eV can differ, since a flatter band nearby can outweigh that state.", "The rest of the states lies in shells that aren't named, such as most elements' outer s, or in no orbital, as between the atoms. Most metals' empty p shells aren't projected on, so their neighbours' counts and shares take in part of that weight.", "These states are calculated without spin–orbit coupling, which would split I 5p and Sn 5p.", "The remaining notes are on the crystal's structure and ground state.", "In our tests on five chlorides and bromides, the gap in r²SCAN with a U was up to 1.5 eV too narrow.", "r²SCAN+U+rVV10 can choose the wrong magnetic order, or give one to a crystal that really has none."], "structure": {"cell": {"a": 14.996, "b": 8.537, "c": 7.058, "beta": 94.57}, "sites": [["Fe", "4i", 0.1782, 0, 0.6246], ["Sn", "2a", 0, 0, 0], ["I", "4i", 0.1799, 0, 0.2609], ["I", "4i", 0.3387, 0, 0.7569], ["I", "8j", 0.0912, 0.2398, 0.7398]], "relaxed_in": "r²SCAN+U+rVV10 (U = 2.5 eV on Fe)", "starting_structure": "a calculated one, made by putting other elements into a structure from the Materials Project or the Crystallography Open Database and relaxing it with the learned potential PET-OMat"}, "values": {"filled_shells": {"Fe 3d": {"electrons_per_atom": 6.1, "centre_eV": -5.74, "lower_mark_eV": -6.5, "upper_mark_eV": -1.6}, "Sn 5s": {"electrons_per_atom": 1.9, "centre_eV": -5.39, "lower_mark_eV": -8.0, "upper_mark_eV": -0.1}, "Sn 5p": {"electrons_per_atom": 1.7, "centre_eV": null, "lower_mark_eV": null, "upper_mark_eV": -1.7}, "I 5p": {"electrons_per_atom": 5.3, "centre_eV": -1.87, "lower_mark_eV": -3.6, "upper_mark_eV": -0.6}}, "shares_within_0.3_eV_of_the_valence_band_top_percent": {"I 5p": 70, "Sn 5s": 18, "Fe 3d": 11, "the rest": 2}, "shares_within_0.3_eV_of_the_conduction_band_bottom_percent": {"Fe 3d": 68, "I 5p": 27, "Sn 5p": 1, "Sn 5s": 1, "the rest": 3}, "shares_of_the_highest_filled_state_percent": {"I 5p": 70, "Sn 5s": 19, "Fe 3d": 9, "the rest": 2}, "shares_of_the_lowest_empty_state_percent": {"Fe 3d": 67, "I 5p": 28, "Sn 5p": 1, "the rest": 4}}, "ground_state": {"method": "r²SCAN+U+rVV10", "program": "our DFT code", "energy_above_hull_meV_per_atom": 116, "magnetic_order": "antiferromagnetic"}, "notes_on_the_results": {"notes": ["Part of Sn 5p lies far down, among the s bands, which pull its lower mark down to −12.1 eV, and can pull its centre too, which comes out at −3.86 eV, so neither is given as a value."]}, "run_times": {"this_property": ["Our DFT code, r²SCAN+U+rVV10 single point with density of states (11 atoms, 4×4×4 k-mesh, 8×8×8 k-mesh for the density of states, spin-polarised): 7.0 min on 16 vCPUs (Intel Xeon)."]}}